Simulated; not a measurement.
{"compound": "Lu(C10H10F7O2)3(phen)", "formula": "C42H38F21LuN2O6", "g_per_mol": 1240.7, "ligands_with_charges_guessed_from_their_bond_lengths": {"C10H10F7O2": "CC(C)(C)C(=O)C=C([O-])C(F)(F)C(F)(F)C(F)(F)F, bound by 2 O in the start", "phen": "c1cnc2c(c1)ccc1cccnc12, bound by 2 N in the start"}, "crystal": "This packing is hypothetical. The start is the measured structure of Dy(C10H10F7O2)3(phen) (at 120 K, Gao et al., 2016, doi:10.1039/C5CE02571K; COD 7224102), with its Dy replaced by Lu. A real crystal of the compound, if there is one, may pack or join in another way, which would probably make it less volatile. As it's used here, it's in P2_1/c and is made of molecules, with 4 C42H38F21LuN2O6 in a primitive cell.", "method": "Plane-wave PAW DFT in VASP 6.6.1, at 520 eV, without spin–orbit coupling. rev-vdW-DF2 relaxed the crystal, with its cell and in its starting symmetry unless a mode at Γ proved clearly unstable, and the free molecule. r²SCAN-D4, r²SCAN+rVV10 and, in all but the dearest crystals, PBE0-D4 are single points on those structures. The compound is taken to stay this crystal and to evaporate whole: melting, other crystal forms, the loss of a ligand and decomposition weren't calculated, so a value doesn't show that it can be sublimed. Each molecule is in a cube that keeps it over 9 Å from its images, with a dipole correction. The crystal's k-mesh is 2×1×1 for its energies, in a primitive cell of 13.9×17.2×19.8 Å, and repeats over at least 10.5 Å for its relaxation. PBE0's exact exchange is cut off at 7 Å in both phases. No larger or smaller molecule was tried in the vapour. Its vibrations weren't calculated, so it has no vapour pressure, and the crystal's stability is untested.", "known_errors": ["In a check against measurements, rev-vdW-DF2 met our marks for enthalpies and temperatures, but missed our mark for changes between like compounds. They're mostly halides, carbonyls, cyclopentadienyls and β-diketonates, with no amide or alkoxide. Some vibrations, single points and gases' shapes were redone after its first scores.", "On 69 measured crystals the enthalpy's mean error was 13% in rev-vdW-DF2, 13% in r²SCAN-D4, 19% in r²SCAN+rVV10 and 11% in PBE0-D4, with biases of +8%, +3%, +17% and +3%. Part of that is the measurements', as two of one compound differ by 13% on average, in the 39 that have several. In rev-vdW-DF2 the change between 92 like pairs was off by 14 kJ/mol (81% of its mean size), with the right sign in 40 of the 53 changes of 10 kJ/mol or more.", "On 29, the kelvins at which a measured pressure is reached were off by 8%, 12%, 8% and 12%, in that order of methods, and the pressures by a mean 1.0, 1.6, 1.0 and 1.7 powers of ten. For the 16 metal-organics, hypothetical packings included, log10 of the calculated pressure over the measured one averaged +1.2, +1.9, +0.1 and +2.4, and 9 M(acac)3's entropies of sublimation were 12 to 20% too high, which r²SCAN+rVV10's high enthalpies offset.", "Hypothetical packings were off by 24% in 25 enthalpies and 15% in 6 temperatures, in rev-vdW-DF2. The worst temperature, ZrBr4's, was off by -44%.", "A second DFT program, our DFT code, repeated 44 early crystals' static energies on the same structures. It differed by a mean 1.5% in r²SCAN+rVV10, but was always lower in rev-vdW-DF2: by 4 to 7% for compounds with carbon, and by up to 18% for halides.", "In small crystals, 680 eV (six tested) or finer grids (five) moved the static energies by 0.6% at most. Another 3 Å on the least vacuum and the mesh's least repeat (eleven) moved them by up to 0.3%, or 2% in SbI3. A larger cell for the vibrations moved six crystals' entropies by up to 1.6%, and their lowest optical modes by up to 7%, but in 39 whose first cell had forces of over 0.04 eV/Å it moved the entropy by up to 6%, and in 17 of those a low mode by 10 to 58%. ", "For a random 30 early molecules of over 35 atoms, a longer search of the gas's shapes, from another seed, gained at most 0.6 kJ/mol (0.3% of the static energy). "], "spin": {"net_unpaired_electrons": "0", "about": "No other spin of the crystal's own molecule was calculated. The 4f shell of Lu is held in the core, and isn't counted."}, "sublimation": [{"change": "Lu(C10H10F7O2)3(phen), crystal → Lu(C10H10F7O2)3(phen), gas", "static_energy_kJ_per_mol": {"rev-vdW-DF2": 196.2, "r²SCAN-D4": 175.4, "r²SCAN+rVV10": 219.4, "PBE0-D4": 161.4, "range": "58.0 kJ/mol, 31% of their mean size"}, "enthalpy_at_298_K_kJ_per_mol_guessed_as_2RT_less": {"rev-vdW-DF2": 191.2, "r²SCAN-D4": 170.5, "r²SCAN+rVV10": 214.4, "PBE0-D4": 156.5, "range": "57.9 kJ/mol, 32% of their mean size"}}], "parts_of_the_first_static_energy_kJ_per_mol": {"parting_the_rigid_molecules_in_rev-vdW-DF2": 218.2, "their_relaxing_in_the_gas_in_rev-vdW-DF2": -22.0, "the_D4_term_of_r²SCAN-D4": 124.4, "the_D4_term_of_PBE0-D4": 191.3}, "in_rev-vdW-DF2": {"mean_bonds_Å": {"relaxed_crystal": {"Lu–O": 2.261, "Lu–N": 2.513}, "gas": {"Lu–O": 2.257, "Lu–N": 2.499}}, "crystal": {"density_g_per_cm3": 1.778, "short_contacts_between_molecules_Å": {"C···H": 2.76, "F···H": 2.48, "C···C": 3.41}, "space_group": "P2_1/c", "hall_symbol": "-P 2ybc", "cell_Å_and_degrees": [13.905, 19.83, 17.202, 90.0, 102.318, 90.0], "fractional_sites": "Lu 0.2234 0.0546 0.2186; F 0.2145 0.7294 0.4025; F 0.1164 0.7862 0.4633; F 0.2758 0.7844 0.5125; F 0.1630 0.4212 0.2244; F 0.1886 0.4058 0.1035; F 0.3134 0.4199 0.2047; F 0.5655 0.0584 0.3071; F 0.6976 0.0647 0.2566; F 0.6713 0.1406 0.3429; F 0.0952 0.9246 0.4150; F 0.2309 0.9161 0.5093; F 0.1327 0.2662 0.0785; F 0.0550 0.3155 0.1632; F 0.4663 0.1566 0.0864; F 0.5777 0.0746 0.1052; F 0.1607 0.8394 0.3198; F 0.3161 0.8492 0.3862; F 0.3072 0.2898 0.1693; F 0.2472 0.3055 0.2778; F 0.5126 0.1899 0.2421; F 0.6420 0.1848 0.1866; O 0.2129 0.9779 0.3139; O 0.1879 0.1625 0.1806; O 0.3685 0.0895 0.1918; O 0.3025 0.1014 0.3329; O 0.0879 0.0819 0.2661; O 0.2999 0.9600 0.1909; N 0.1968 0.0565 0.0689; N 0.0944 0.9749 0.1479; C 0.1148 0.9245 0.9149; C 0.0594 0.8849 0.9534; C 0.2193 0.0271 0.9142; C 0.9936 0.8609 0.0748; C 0.2590 0.0851 0.9527; C 0.9883 0.8795 0.1512; C 0.2937 0.0270 0.4383; C 0.0580 0.1979 0.2441; C 0.4371 0.9927 0.1396; C 0.1630 0.9836 0.9520; C 0.0496 0.9006 0.0326; C 0.2452 0.0982 0.0300; C 0.0405 0.9366 0.1859; C 0.1544 0.0007 0.0305; C 0.0982 0.9580 0.0720; C 0.2381 0.9789 0.3893; C 0.1271 0.2054 0.1970; C 0.4315 0.0602 0.1593; C 0.3251 0.0874 0.4068; C 0.0434 0.1350 0.2797; C 0.3711 0.9439 0.1593; C 0.3138 0.1996 0.4671; C 0.4683 0.1663 0.4235; C 0.4297 0.1142 0.5454; C 0.9311 0.0598 0.3369; C 0.8945 0.1841 0.3255; C 0.0443 0.1417 0.4221; C 0.3064 0.8261 0.1662; C 0.4886 0.8481 0.1937; C 0.3881 0.8602 0.0547; C 0.2064 0.7862 0.4445; C 0.2230 0.3919 0.1815; C 0.6273 0.1015 0.2811; C 0.1965 0.9184 0.4280; C 0.1339 0.2747 0.1582; C 0.5107 0.1080 0.1401; C 0.2197 0.8490 0.3933; C 0.2292 0.3143 0.1965; C 0.5719 0.1470 0.2122; C 0.3849 0.1407 0.4618; C 0.9762 0.1306 0.3395; C 0.3876 0.8693 0.1434; H 0.1223 0.9119 0.8546; H 0.0218 0.8403 0.9243; H 0.2296 0.0147 0.8546; H 0.9549 0.8164 0.0462; H 0.3010 0.1207 0.9246; H 0.9448 0.8506 0.1853; H 0.3118 0.0179 0.5021; H 0.0133 0.2411 0.2523; H 0.4969 0.9764 0.1123; H 0.2758 0.1434 0.0625; H 0.0396 0.9516 0.2468; H 0.2533 0.1836 0.4949; H 0.2822 0.2195 0.4072; H 0.3546 0.2404 0.5037; H 0.5064 0.2085 0.4591; H 0.4392 0.1836 0.3624; H 0.5227 0.1262 0.4222; H 0.4731 0.1547 0.5804; H 0.4797 0.0713 0.5434; H 0.3734 0.0983 0.5778; H 0.9886 0.0210 0.3506; H 0.8853 0.0489 0.2777; H 0.8840 0.0562 0.3808; H 0.8474 0.1766 0.3687; H 0.8475 0.1808 0.2653; H 0.9238 0.2358 0.3341; H 0.0781 0.1922 0.4264; H 0.1037 0.1038 0.4334; H 0.0014 0.1371 0.4687; H 0.3201 0.7726 0.1556; H 0.2333 0.8397 0.1304; H 0.3040 0.8328 0.2292; H 0.5487 0.8778 0.1781; H 0.5020 0.7946 0.1829; H 0.4916 0.8548 0.2578; H 0.4466 0.8899 0.0370; H 0.3173 0.8753 0.0164; H 0.4010 0.8068 0.0426"}, "gas": {"Lu(C10H10F7O2)3(phen)": {"search": "The learned potential OrbMol-v2 relaxed 80 shaken starts, with any groups turned, and no other isomer tried. DFT relaxed the shape that it has in the crystal's start, and the potential's lowest. The second ended lower, by 6.8 kJ/mol.", "ligand_atoms_at_bonding_distance": "Lu has 2 N and 6 O", "dipole_D": 9.5, "structure_Å": "Lu 0.664 -0.062 0.145; F -2.848 -4.209 3.426; F -3.044 -4.760 1.305; F -2.391 -2.737 1.866; F -0.061 3.931 -2.614; F -0.700 1.886 -3.133; F -1.001 3.524 -4.556; F -3.891 0.112 0.008; F -5.227 1.482 1.090; F -5.695 0.884 -0.974; F 1.223 -4.792 1.079; F -0.600 -5.584 0.094; F 2.678 3.445 -2.521; F 3.496 2.235 -4.188; F -2.075 3.896 -0.466; F -3.443 3.691 1.264; F -0.831 -5.825 2.669; F -0.144 -3.765 3.092; F 1.054 1.746 -5.180; F 1.572 3.894 -4.947; F -3.330 2.036 -1.855; F -4.800 3.410 -0.936; O 0.252 -2.205 0.701; O 1.468 1.303 -1.457; O -1.079 1.373 -0.004; O -0.506 -0.882 -1.572; O 2.304 -1.243 -0.880; O -0.281 -0.028 2.215; N 1.569 1.994 1.245; N 2.414 -0.500 1.871; C 3.449 2.694 4.383; C 3.865 1.435 4.705; C 2.232 4.218 2.815; C 3.953 -1.004 4.159; C 1.500 4.362 1.653; C 3.596 -2.026 3.303; C -0.749 -3.206 -1.239; C 2.901 -0.049 -2.825; C -1.877 1.708 2.236; C 2.672 2.934 3.204; C 3.541 0.315 3.872; C 1.188 3.220 0.893; C 2.823 -1.731 2.165; C 2.316 1.843 2.368; C 2.763 0.515 2.701; C -0.201 -3.193 0.039; C 2.224 1.110 -2.465; C -1.826 1.931 0.866; C -0.905 -2.012 -1.995; C 2.934 -1.192 -1.980; C -1.094 0.698 2.860; C -2.821 -1.093 -3.256; C -2.047 -3.417 -3.814; C -0.603 -1.448 -4.395; C 3.006 -3.098 -3.567; C 3.861 -3.407 -1.229; C 5.169 -2.013 -2.851; C -0.286 -0.647 4.825; C -2.696 0.035 4.667; C -0.910 1.765 5.118; C -2.311 -4.047 2.193; C -0.163 3.024 -3.612; C -4.691 1.196 -0.122; C -0.111 -4.520 0.813; C 2.416 2.369 -3.338; C -2.792 2.982 0.277; C -0.832 -4.536 2.200; C 1.225 2.758 -4.267; C -3.894 2.415 -0.674; C -1.596 -2.023 -3.365; C 3.755 -2.422 -2.399; C -1.243 0.459 4.370; H 3.705 3.545 5.019; H 4.459 1.259 5.605; H 2.482 5.083 3.435; H 4.547 -1.199 5.056; H 1.153 5.340 1.316; H 3.893 -3.058 3.494; H -1.105 -4.151 -1.636; H 3.488 -0.040 -3.740; H -2.578 2.286 2.831; H 0.609 3.297 -0.030; H 2.510 -2.516 1.477; H -2.515 -0.085 -2.948; H -3.545 -1.477 -2.519; H -3.326 -1.030 -4.233; H -2.526 -3.341 -4.802; H -2.784 -3.854 -3.121; H -1.199 -4.114 -3.909; H -1.103 -1.343 -5.371; H 0.264 -2.115 -4.524; H -0.240 -0.462 -4.078; H 2.903 -2.422 -4.429; H 1.999 -3.414 -3.251; H 3.561 -3.993 -3.893; H 4.433 -4.293 -1.546; H 2.869 -3.736 -0.889; H 4.380 -2.950 -0.372; H 5.698 -1.469 -2.053; H 5.155 -1.376 -3.747; H 5.751 -2.916 -3.093; H -0.476 -1.587 4.290; H -0.414 -0.822 5.905; H 0.763 -0.367 4.643; H -3.419 0.815 4.387; H -2.810 -0.165 5.744; H -2.955 -0.885 4.118; H 0.119 2.095 4.895; H -0.986 1.597 6.205; H -1.596 2.583 4.853"}}}, "run_times": ["r²SCAN single point on a molecule, to choose its spin, in VASP (110 atoms): 299 s on 32 vCPUs (AMD EPYC).", "rev-vdW-DF2 relaxation of a crystal and its cell in VASP (440 atoms): 9,381 s on 32 vCPUs (AMD EPYC).", "single points on a crystal, up to r²SCAN+rVV10, in VASP (440 atoms): 6,514 s on 32 vCPUs (AMD EPYC).", "single points on a crystal, up to PBE0, in VASP (440 atoms): 38,646 s on 32 vCPUs (AMD EPYC).", "rev-vdW-DF2 single point on a molecule in its crystal's shape, in VASP (110 atoms): 566 s on 32 vCPUs (Intel Xeon).", "a search of a molecule's shapes, with the learned potential OrbMol-v2 (110 atoms): 1,551 s on 8 vCPUs (AMD EPYC).", "rev-vdW-DF2 relaxation of a molecule in VASP, 2 runs (110 atoms): 4,761 to 8,719 s each on 32 vCPUs (AMD EPYC).", "single points on a molecule, up to r²SCAN+rVV10, in VASP (110 atoms): 3,893 s on 32 vCPUs (AMD EPYC).", "single points on a molecule, up to PBE0, in VASP (110 atoms): 13,668 s on 32 vCPUs (AMD EPYC)."]}